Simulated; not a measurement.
{"formula": "Y3Zn2Al", "space_group": "P-3m1", "property": "orbital make-up of the electronic states", "method": {"name": "r²SCAN, with Löwdin's projections of the states", "program": "our DFT code", "known_error": "In our tests on 61 crystals, our DFT code and VASP agreed within 0.05 eV on a centre and 1 point on a share nine times in ten, but another choice of orbitals often changes a share by 10 to 60% of itself, and typically moves a centre by 0.1 eV, or by 0.3 for an early metal's d and 0.7 for a metal's p."}, "notes": ["Our DFT code projects the states on free atoms' orbitals, made orthogonal by Löwdin's method, and our own script averages over energy, so counts and shares are approximate.", "A shell's centre is the mean energy of the middle 80% of its filled states, over all its element's atoms, and its marks are the means around their 10% and 90% points. Its count includes its share of the bonds, so a formally empty shell has one too.", "In our tests against measurement (in arXiv:1505.05245 and arXiv:2007.11150), r²SCAN put the d states of Zn and Cd 1.6 to 3.2 eV too high.", "Energies are from the Fermi level, and states are counted down to −17 eV. A shell may have gaps between its marks, so its centre is a mean and needn't be a level. Weight in a distant band can pull a mark far out, and the centre too.", "Densities of states are of both spins, and are converged to about 5%, except beside narrow peaks and in dips. Those at the Fermi level are averaged over about 0.1 eV, so beside a steep edge they take in its tail.", "The rest of the states lies in shells that aren't named, such as most elements' outer s, or in no orbital, as between the atoms. Most metals' empty p shells aren't projected on, so their neighbours' counts and shares take in part of that weight.", "The d shell of Y is wide enough to take in part of the neighbours' states, so its weight in the filled states and at the Fermi level can be too high."], "values": {"filled_shells": {"Y 4d": {"electrons_per_atom": 2.4, "centre_eV": -1.77, "lower_mark_eV": -4.7, "upper_mark_eV": -0.2}, "Zn 3d": {"electrons_per_atom": 9.9, "centre_eV": -7.19, "lower_mark_eV": -7.3, "upper_mark_eV": -7.1}, "Al 3p": {"electrons_per_atom": 2.6, "centre_eV": -1.77, "lower_mark_eV": -4.3, "upper_mark_eV": -0.5}}, "states_at_the_fermi_level_per_eV_per_atom": 0.7, "mean_states_per_eV_per_atom_in_ranges_from_the_fermi_level": {"−1.5 to 0 eV": 0.65, "−0.3 to 0 eV": 0.75, "0 to 0.3 eV": 0.61, "0 to 1.5 eV": 0.69}, "shares_at_the_fermi_level_percent": {"Y 4d": 80, "Al 3p": 5, "Zn 3d": 1, "the rest": 14}, "states_at_the_fermi_level_per_eV_per_atom_of_its_element": {"Y 4d": 1.13, "Zn 3d": 0.02, "Al 3p": 0.2}}, "structure": {"cell": {"a": 5.068, "c": 12.407}, "sites": [["Y", "2c", 0, 0, 0.2472], ["Y", "2d", "1/3", "2/3", 0.0803], ["Y", "2d", "1/3", "2/3", 0.5831], ["Zn", "1a", 0, 0, 0], ["Zn", "1b", 0, 0, 0.5], ["Zn", "2d", "1/3", "2/3", 0.8324], ["Al", "2d", "1/3", "2/3", 0.3329]], "relaxed_in": "r²SCAN", "starting_structure": "a calculated one from the Alexandria database"}, "ground_state": {"method": "r²SCAN", "program": "our DFT code", "energy_above_hull_meV_per_atom": 5, "magnetic_order": "none"}, "notes_on_the_results": {"notes": ["Within 1.5 eV of the Fermi level the density of states, per eV and atom and averaged over about 0.1 eV, is highest (1.34) at +1.40 eV. Within 1.5 eV of the Fermi level it is lowest (0.28) at +0.80 eV."]}, "run_times": {"this_property": ["Our DFT code, r²SCAN single point with density of states (12 atoms, 192 k-points, 1,350-point k-mesh for the density of states): 23 s on 16 vCPUs (AMD EPYC)."]}}